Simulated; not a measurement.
{"formula": "SmAg2Ge2", "space_group": "I4/mmm", "property": "relaxed structure and formation energy", "method": {"name": "r²SCAN", "program": "our DFT code", "known_error": "On compounds of trivalent lanthanides with 4f in the core in our tests, it missed measured volumes by 1.5% and five formation enthalpies by 0.1 eV per atom on average. Its competing phases and elements may have used one too. Put on one zero, their energies agreed within 0.13 meV per atom in nine of ten, but about one magnetic run in fifty ended in another state."}, "notes": ["A learned potential took the relaxation's first steps, and DFT finished it. No distortion of lower symmetry was looked for, except any that an order of spins or orbitals brings, so the crystal may be unstable against one.", "The hull is built from a list of measured and predicted phases of these elements, in the same method. Most of those were relaxed by a learned potential and then loosely by DFT, which in a few left the potential's cell as it was.", "The states at the Fermi level are averaged over about 0.1 eV.", "The formation energy is relative to rhombohedral Sm, fcc Ag and diamond Ge.", "Our list of phases has no other structure of this formula, so none was compared.", "Sm is calculated as trivalent, with its 4f electrons held in the core, so their moment and levels are left out. Its PAW file is pslibrary's, regenerated with an added f projector that was set by agreement with VASP.", "Holding 4f in the core leaves false steps in formation energy from one lanthanide to the next. The energy above the hull mostly cancels these steps. A frozen 4f shell overstates the lanthanides' contraction. In our r²SCAN tests against measured cells, insulators' volumes were typically 2% too large with Pr or Nd and 1 to 2% too small with Dy to Tm, against 0.5% too large with Y, La or Lu."], "values": {"formation_energy_eV_per_atom": -0.446, "energy_above_hull_meV_per_atom": 0, "band_gap_eV": 0.0, "states_at_fermi_level_per_eV_per_atom": 0.2, "unenhanced_sommerfeld_coefficient_mJ_per_K2_per_mol_of_atoms": 0.47, "density_g_per_cm3": 8.51, "volume_Å3_per_atom": 19.96, "magnetic_order_without_4f_moments": "none", "dimensions_of_bonding": 3, "is_polar": false, "nearest_neighbours_Å": {"Ge–Ge": 2.41, "Ag–Ge": 2.64, "Sm–Ge": 3.23}, "neighbours": {"Sm": "8 Ge at 3.23 Å and 8 Ag at 3.49 Å", "Ag": "4 Ge at 2.64 Å, 4 Ag at 3.00 Å and 4 Sm at 3.49 Å", "Ge": "1 Ge at 2.41 Å, 4 Ag at 2.64 Å and 4 Sm at 3.23 Å"}, "lowest_mixture_of_other_formulas": [{"formula": "Sm3Ag4Ge4", "space_group": "Immm", "share_of_atoms": 0.733, "formation_energy_eV_per_atom": -0.607, "structure_is_by_analogy": true}, {"formula": "Ag", "share_of_atoms": 0.133}, {"formula": "Ge", "share_of_atoms": 0.133}], "energy_above_that_mixture_meV_per_atom": -1}, "structure": {"cell": {"a": 4.243, "c": 11.085}, "sites": [["Sm", "2a", 0, 0, 0], ["Ag", "4d", 0, 0.5, 0.25], ["Ge", "4e", 0, 0, 0.3911]], "relaxed_in": "r²SCAN", "before_relaxation": {"source": "a calculated one from the Materials Project", "space_group": "I4/mmm", "cell": {"a": 4.242, "c": 11.104}, "sites": [["Sm", "2a", 0, 0, 0], ["Ag", "4d", 0, 0.5, 0.25], ["Ge", "4e", 0, 0, 0.3912]]}}, "measured": ["The measured magnetic order is antiferromagnetic, by magnetic susceptibility, on a single crystal, at low temperature (Bala et al., arXiv:2502.20951, 2025). The calculation holds the 4f electrons of Sm in the core, and so leaves out their moments.", "The measured Néel temperature is 9.2 K, from the heat capacity, on a single crystal (Bala et al., arXiv:2502.20951, 2025). The calculation holds the 4f electrons of Sm in the core, and so leaves out their moments.", "The measured direction of the moments is along c, down to 1.8 K, by magnetic susceptibility, on a single crystal (Joshi et al., arXiv:0808.2826, 2008). The calculation holds the 4f electrons of Sm in the core, and so leaves out their moments.", "A real order can be non-collinear, or repeat over a longer distance than any of the few arrangements that are calculated."], "notes_on_the_results": {"notes": ["The relaxed crystal is itself among the listed phases, one from the Materials Project, and the Materials Project or the COD lists a sample in its space group.", "No lower state came from starting with parallel spins."]}, "run_times": {"relaxation_and_ground_state": ["Our DFT code, r²SCAN single point, 5 runs (5 atoms): from 6 s (400 k-points, light settings) to 9 s (400 k-points, spin-polarised, light settings) on 4 vCPUs (AMD EPYC), summing to 38 s.", "Our DFT code, r²SCAN relaxation, 2 runs (5 atoms, 5 steps): 11 s (400 k-points) and 19 s (864 k-points) on 4 vCPUs (AMD EPYC).", "Our DFT code, r²SCAN single point with band energies (5 atoms, 512 k-points, bands at 187 k-points): 13 s on 4 vCPUs (AMD EPYC).", "Together these used 5.4 vCPU-minutes."]}}